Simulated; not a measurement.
{"formula": "NH4La(C2O4)(SO4)·H2O", "space_group": "P2_1/c", "property": "electric field gradients and quadrupole couplings", "method": {"name": "r²SCAN+rVV10", "program": "dft", "known_error": "In our tests on 74 crystals, 83 quadrupole couplings of various elements lay typically 10% from the measured ones, and within 25% four times in five, though small ones can be far off."}, "notes": ["The gradients are for atoms at rest. Vzz is the tensor's principal value of largest size. A coupling is the size of eQVzz/h, for the isotope's tabulated quadrupole moment Q (Stone, IAEA, INDC(NDS)-0833, 2021). A site's number counts its element's sites in the structure's order.", "Our tests had no ²H, and no ¹⁴N in a molecule. Where water or a CH₃, NH₃ or NH₄ group turns, a measured coupling is an average, and can be far smaller.", "The remaining notes are on the crystal's structure and ground state.", "The gap in r²SCAN+rVV10 is typically 20 to 30% too narrow, by our tests."], "caution": "The crystal's structure or ground state is in some doubt; see the notes after the results.", "structure": {"cell": {"a": 6.765, "b": 8.737, "c": 14.892, "beta": 112.23}, "sites": [["N", "4e", 0.0263, 0.1438, 0.2944], ["H", "4e", 0.0756, 0.6098, 0.2728], ["H", "4e", 0.0289, 0.0394, 0.9115], ["H", "4e", 0.0659, 0.6706, 0.1658], ["H", "4e", 0.1282, 0.0555, 0.3267], ["H", "4e", 0.1121, 0.236, 0.2862], ["H", "4e", 0.2592, 0.0348, 0.9107], ["La", "4e", 0.329, 0.2415, 0.5816], ["C", "4e", 0.3641, 0.5375, 0.7281], ["C", "4e", 0.4202, 0.045, 0.7846], ["S", "4e", 0.2581, 0.6677, 0.0246], ["O", "4e", 0.0581, 0.7422, 0.96], ["O", "4e", 0.167, 0.0912, 0.9367], ["O", "4e", 0.2208, 0.0404, 0.1659], ["O", "4e", 0.251, 0.5037, -0.0042], ["O", "4e", 0.2826, 0.1373, 0.7334], ["O", "4e", 0.2818, 0.6792, 0.1267], ["O", "4e", 0.348, 0.6048, 0.7992], ["O", "4e", 0.3976, 0.5459, 0.3459], ["O", "4e", 0.4408, 0.7443, 1.0118]], "relaxed_in": "r²SCAN+rVV10", "starting_structure": "a calculated one from the Materials Project"}, "values": {"sites": {"N": {"Vzz_1e21_V_per_m2": -0.86, "asymmetry": 0.55, "Vzz_axis": "towards a neighbouring H", "isotope": "14N", "quadrupole_coupling_size_MHz": 0.425, "highest_NQR_line_MHz": 0.377}, "H1": {"Vzz_1e21_V_per_m2": 3.24, "asymmetry": 0.02, "isotope": "2H", "quadrupole_coupling_size_MHz": 0.224, "highest_NQR_line_MHz": 0.169}, "H2": {"Vzz_1e21_V_per_m2": 3.61, "asymmetry": 0.12, "isotope": "2H", "quadrupole_coupling_size_MHz": 0.25, "highest_NQR_line_MHz": 0.195}, "H3": {"Vzz_1e21_V_per_m2": 2.54, "asymmetry": 0.02, "isotope": "2H", "quadrupole_coupling_size_MHz": 0.176, "highest_NQR_line_MHz": 0.133}, "H4": {"Vzz_1e21_V_per_m2": 3.08, "asymmetry": 0.03, "isotope": "2H", "quadrupole_coupling_size_MHz": 0.213, "highest_NQR_line_MHz": 0.161}, "H5": {"Vzz_1e21_V_per_m2": 2.97, "asymmetry": 0.02, "isotope": "2H", "quadrupole_coupling_size_MHz": 0.205, "highest_NQR_line_MHz": 0.155}, "H6": {"Vzz_1e21_V_per_m2": 3.38, "asymmetry": 0.14, "isotope": "2H", "quadrupole_coupling_size_MHz": 0.233, "highest_NQR_line_MHz": 0.183}, "La": {"Vzz_1e21_V_per_m2": -6.55, "asymmetry": 0.21, "isotope": "139La", "quadrupole_coupling_size_MHz": 32.6, "highest_NQR_line_MHz": 6.96}, "C1": {"Vzz_1e21_V_per_m2": 3.9, "asymmetry": 0.25}, "C2": {"Vzz_1e21_V_per_m2": 4.02, "asymmetry": 0.33}, "S": {"Vzz_1e21_V_per_m2": -1.1, "asymmetry": 0.65, "isotope": "33S", "quadrupole_coupling_size_MHz": 1.85, "highest_NQR_line_MHz": 0.989}, "O1": {"Vzz_1e21_V_per_m2": 13.5, "asymmetry": 0.06, "isotope": "17O", "quadrupole_coupling_size_MHz": 8.37, "highest_NQR_line_MHz": 2.51}, "O2": {"Vzz_1e21_V_per_m2": -13.2, "asymmetry": 0.78, "isotope": "17O", "quadrupole_coupling_size_MHz": 8.14, "highest_NQR_line_MHz": 2.23}, "O3": {"Vzz_1e21_V_per_m2": -12.7, "asymmetry": 0.51, "isotope": "17O", "quadrupole_coupling_size_MHz": 7.89, "highest_NQR_line_MHz": 2.26}, "O4": {"Vzz_1e21_V_per_m2": 13.6, "asymmetry": 0.07, "isotope": "17O", "quadrupole_coupling_size_MHz": 8.43, "highest_NQR_line_MHz": 2.53}, "O5": {"Vzz_1e21_V_per_m2": -12.2, "asymmetry": 0.46, "isotope": "17O", "quadrupole_coupling_size_MHz": 7.54, "highest_NQR_line_MHz": 2.18}, "O6": {"Vzz_1e21_V_per_m2": 13.2, "asymmetry": 0.06, "isotope": "17O", "quadrupole_coupling_size_MHz": 8.16, "highest_NQR_line_MHz": 2.44}, "O7": {"Vzz_1e21_V_per_m2": -12.1, "asymmetry": 0.49, "isotope": "17O", "quadrupole_coupling_size_MHz": 7.51, "highest_NQR_line_MHz": 2.16}, "O8": {"Vzz_1e21_V_per_m2": -11.6, "asymmetry": 0.63, "isotope": "17O", "quadrupole_coupling_size_MHz": 7.16, "highest_NQR_line_MHz": 2.01}, "O9": {"Vzz_1e21_V_per_m2": 13.7, "asymmetry": 0.04, "isotope": "17O", "quadrupole_coupling_size_MHz": 8.48, "highest_NQR_line_MHz": 2.54}}}, "ground_state": {"method": "r²SCAN+rVV10", "program": "dft", "energy_above_hull_meV_per_atom": 24, "magnetic_order": "none"}, "notes_on_the_results": {"notes": ["By Löwdin's projections, N's p orbital along the axis of Vzz holds 1.42 electrons, and the two across it 1.40 each on average. These counts move charge from anions to cations, so they compare only between sites with like neighbours, and to about 0.03 electron. In our tests an imbalance of under 0.2 electron followed the gradient poorly.", "The remaining notes are on the crystal's structure and ground state.", "Started from a learned potential's guess instead, DFT relaxes the crystal into another form, with space group P2_1/c and 9.94 Å³ per atom, which is 5 meV per atom lower, and which the energy above the hull doesn't count."]}, "run_times": {"this_property": ["r²SCAN+rVV10 single point with electric field gradients (80 atoms, 48 k-points): 35 s on 16 vCPUs (AMD EPYC).", "r²SCAN+rVV10 single point (80 atoms, 48 k-points): 62 s on 16 vCPUs (AMD EPYC).", "Together these used 26 vCPU-minutes."]}}